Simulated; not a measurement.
{"title": "Dissociative adsorption, on bare α-Al₂O₃(0001): NH₃ dissociates at a bond to H", "sort": "dissociative adsorption", "process": "Steps of this sort occur in chemical vapour and atomic layer deposition. These molecules and this surface are one of many combinations that were calculated for comparison, and need not be a working process.", "equation": "NH₃ → NH₂* + H*", "notation": "A star marks what is bound to the surface.", "surface": "bare α-Al₂O₃(0001)", "molecules": ["NH₃, ammonia"], "series": [{"series": "on several surfaces: NH₃ dissociates at a bond to H", "what_changes": "the surface", "here": "bare α-Al₂O₃(0001)"}, {"series": "on bare α-Al₂O₃(0001): HY dissociates at a bond to H", "what_changes": "the molecule HY", "here": "NH₃"}], "method": {"slab": "The slab was cut from the bulk crystal, with 4 Al–O₃–Al layers, of which the lowest is held. Its back is bare and relaxed. The cell has r²SCAN+rVV10's own lattice constants. For this record DFT relaxed all but the 35 held atoms of the slab's 140 (Al₅₆O₈₄), in a periodic cell of 12.58 by 12.58 Å at 120° (1.37 nm²) that is 22.5 Å high.", "dft": "Plane-wave PAW DFT in our DFT code, with a cutoff of 540 eV (around which the plane waves fade out), the Γ point alone, Gaussian smearing of 0.01 eV and a dipole correction. Each gas is one molecule in a box, at the same cutoff. Structures were converged on r²SCAN+rVV10's own forces, to 0.03 eV/Å unless a doubt says otherwise, by our optimiser, in which a learned potential only chooses the next point. Each energy is then a single point with a search for lower electronic states, magnetic ones included. The values in HSE06-D3(BJ), rev-vdW-DF2, RPBE and ωB97M-V are such single points on r²SCAN+rVV10's structures, and not those methods' own minima or saddles. RPBE has no dispersion term, so can put a state that dispersion binds, as it does a large adsorbed molecule, far too high.", "search": "Paths were searched with the potential PET-MAD (PET-MAD-S 1.6, learned from r²SCAN without spin), with D3(BJ) added. From 3 choices of reacting atoms it relaxed 192 poses with the bonds half made, tried to climb from 8 of them to saddles, and drove the bonds from 20 other starts, and found 28 paths, repeats included. The choices were of these sorts: with the molecule's H brought to an O atom bonded to three Al, and its N to an Al atom bonded to three O, across the bond between those; with the molecule's H brought to an O atom bonded to three Al, and its N to an Al atom bonded to three O. A second learned potential made 125 further searches for saddles and relaxed 200 poses of the adsorbed gas. 2 of the lowest paths were then tried in DFT. The record gives one that runs downhill from the gas if there is one, and otherwise the lowest, preferring those without side reactions. Each saddle has a negative curvature in DFT, and was followed down on both sides. A lower path, or another reaction altogether, may exist. Any barrier between the gas and the path's start wasn't searched for in DFT.", "zero_point_terms": "They are harmonic, from the vibrations of 12 atoms at and around the reacting bonds, with all the others held. Each is for r²SCAN+rVV10's own states, and needn't suit a method whose value is between others.", "warnings": "The optimiser's points go through the program's interface for dynamics, which can warn of a trajectory's energy whenever the search jumps to an unrelated structure. A real change of electronic state at a given structure shows against its single point, and is then listed as a doubt."}, "known_errors": ["This sort of step missed our check against measurements. Against 2 measured activation energies of water's and methanol's sticking on Si(001), with zero-point terms added, r²SCAN+rVV10 was off by 0.45 eV on average (123% of their mean size), and too low in each. On the same structures the error was 0.27 eV (74%) in HSE06-D3(BJ), 0.33 eV (92%) in rev-vdW-DF2, 0.15 eV (40%) in RPBE. An apparent activation energy of sticking is only a rough measure of the saddle's energy from the gas. No precursor was checked.", "In 97 random steps of this kind, searched with one potential, a second search with twice the tries found a path more than 0.1 eV lower, or one with no barrier, in 16, where barriers averaged 0.9 eV. Three slower ones hadn't ended, and neither search can find a mechanism that wasn't among its routes.", "On our structures, mostly of non-metals, VASP's single points repeated 133 of r²SCAN+rVV10's barriers to 0.008 eV on average (1% of their mean size), and 159 reaction energies to 0.012 eV (1%). A finer k-mesh moved such values by under 0.01 eV on average (under 1%), and by 0.17 eV at most.", "Energies are electronic ones, extrapolated to no smearing, with no zero-point, thermal or entropy terms and no spin–orbit coupling. They hold for this slab and coverage, and the slab's size wasn't varied for this case."], "reacting_bonds": {"site_and_mechanism": "with the molecule's H brought to an O atom bonded to three Al, and its N to an Al atom bonded to three O", "bonds_to_form": ["H142–O125", "N141–Al139"], "bonds_to_break": ["H142–N141"]}, "outcome": "One saddle was found on the path.", "values": [{"quantity": "barrier", "definition": "The energy of the saddle less that of the path's start.", "eV": {"r²SCAN+rVV10": 0.91, "HSE06-D3(BJ)": 0.92, "rev-vdW-DF2": 0.86, "RPBE": 0.96, "ωB97M-V": 0.98}, "agreement": "The slab's 4 methods with dispersion span 0.12 eV, or 13% of r²SCAN+rVV10's value.", "zero_point_term_to_add_eV": {"r²SCAN+rVV10": -0.1}}, {"quantity": "saddle's energy from the gas", "definition": "The energy of the saddle less that of the reactants apart. It's negative where the saddle lies below the gas's level.", "eV": {"r²SCAN+rVV10": -0.91, "HSE06-D3(BJ)": -0.92, "rev-vdW-DF2": -0.81, "RPBE": -0.37, "ωB97M-V": -0.79}, "agreement": "The slab's 4 methods with dispersion agree on the sign, and span 0.13 eV, or 14% of r²SCAN+rVV10's value. RPBE, without dispersion, has the same sign as r²SCAN+rVV10.", "zero_point_term_to_add_eV": {"r²SCAN+rVV10": 0.04}}, {"quantity": "reverse barrier", "definition": "The energy of the saddle less that of the path's end.", "eV": {"r²SCAN+rVV10": 0.06, "HSE06-D3(BJ)": 0.07, "rev-vdW-DF2": 0.02, "RPBE": 0.13, "ωB97M-V": 0.12}, "agreement": "The slab's 4 methods with dispersion span 0.10 eV.", "zero_point_term_to_add_eV": {"r²SCAN+rVV10": -0.03}}, {"quantity": "adsorption energy", "definition": "The energy of the path's start less that of the reactants apart. It's negative where the gas binds, before it reacts. Only places near the reacting sites were searched.", "eV": {"r²SCAN+rVV10": -1.82, "HSE06-D3(BJ)": -1.83, "rev-vdW-DF2": -1.67, "RPBE": -1.33, "ωB97M-V": -1.77}, "agreement": "The slab's 4 methods with dispersion agree on the sign, and span 0.16 eV, or 9% of r²SCAN+rVV10's value. RPBE, without dispersion, has the same sign as r²SCAN+rVV10.", "zero_point_term_to_add_eV": {"r²SCAN+rVV10": 0.13}}, {"quantity": "reaction energy", "definition": "The energy of the path's end less that of the reactants apart. It's negative where the step releases energy. The product is the minimum in which this path ends, and may not be the lowest.", "eV": {"r²SCAN+rVV10": -0.97, "HSE06-D3(BJ)": -0.99, "rev-vdW-DF2": -0.83, "RPBE": -0.51, "ωB97M-V": -0.91}, "agreement": "The slab's 4 methods with dispersion agree on the sign, and span 0.16 eV, or 16% of r²SCAN+rVV10's value. RPBE, without dispersion, has the same sign as r²SCAN+rVV10.", "zero_point_term_to_add_eV": {"r²SCAN+rVV10": 0.07}}, {"quantity": "reaction energy to the lowest product found", "definition": "The same equation's energy, to the lowest product of a separate search over sites and conformers, which a learned potential proposed and DFT relaxed. No path to that product was calculated. This case's series take this value. Its route or site, before it relaxed: with the molecule's H brought to an O atom bonded to three Al, and its N to an Al atom bonded to three O, across the bond between those. In it O125 is bonded to H142, Al111, Al138 and Al104; Al138 is bonded to O129, O117, N141 and O125; N141 is bonded to H144, H143 and Al138; H142 is bonded to O125.", "eV": {"r²SCAN+rVV10": -1.18, "HSE06-D3(BJ)": -1.18, "rev-vdW-DF2": -1.07, "RPBE": -0.76, "ωB97M-V": -1.16}, "agreement": "The slab's 4 methods with dispersion agree on the sign, and span 0.11 eV, or 9% of r²SCAN+rVV10's value. RPBE, without dispersion, has the same sign as r²SCAN+rVV10."}], "rate_constants": {"about": "log₁₀ of rates in s⁻¹ over one saddle at one site, by harmonic transition-state theory. Each takes its method's energies, and r²SCAN+rVV10's quantum vibrations of the atoms that the zero-point terms cover, with those under 50 cm⁻¹ raised to that. The spread is that of the methods with dispersion. It isn't the whole error, since tunnelling, other paths, anharmonic motion and the other atoms' entropy are left out. None is given where a barrier is too low for the theory, or from a molecule that the method binds by under 3kT. They haven't been checked against measurements, and aren't rates of growth or etching.", "tables": [{"of": "From the path's start over the saddle. The molecule can desorb instead, so this doesn't rank gases by how readily they react.", "rates": [{"celsius": 100, "log10_per_second": {"r²SCAN+rVV10": 0.6, "HSE06-D3(BJ)": 0.5, "rev-vdW-DF2": 1.2, "RPBE": 0.0, "ωB97M-V": -0.4}, "spread_in_decades": 1.6}, {"celsius": 200, "log10_per_second": {"r²SCAN+rVV10": 2.8, "HSE06-D3(BJ)": 2.8, "rev-vdW-DF2": 3.3, "RPBE": 2.3, "ωB97M-V": 2.0}, "spread_in_decades": 1.3}, {"celsius": 300, "log10_per_second": {"r²SCAN+rVV10": 4.3, "HSE06-D3(BJ)": 4.3, "rev-vdW-DF2": 4.7, "RPBE": 3.9, "ωB97M-V": 3.7}, "spread_in_decades": 1.0}, {"celsius": 400, "log10_per_second": {"r²SCAN+rVV10": 5.4, "HSE06-D3(BJ)": 5.3, "rev-vdW-DF2": 5.7, "RPBE": 5.0, "ωB97M-V": 4.8}, "spread_in_decades": 0.9}]}, {"of": "Backwards from the path's end over the saddle.", "rates": [{"celsius": 100, "log10_per_second": {"r²SCAN+rVV10": 11.8, "HSE06-D3(BJ)": 11.6, "rev-vdW-DF2": null, "RPBE": 10.8, "ωB97M-V": 10.9}}, {"celsius": 200, "log10_per_second": {"r²SCAN+rVV10": 11.8, "HSE06-D3(BJ)": 11.7, "rev-vdW-DF2": null, "RPBE": 11.0, "ωB97M-V": 11.1}}, {"celsius": 300, "log10_per_second": {"r²SCAN+rVV10": 11.8, "HSE06-D3(BJ)": 11.7, "rev-vdW-DF2": null, "RPBE": 11.2, "ωB97M-V": 11.2}}, {"celsius": 400, "log10_per_second": {"r²SCAN+rVV10": 11.8, "HSE06-D3(BJ)": 11.8, "rev-vdW-DF2": null, "RPBE": 11.3, "ωB97M-V": 11.3}}]}]}, "states": {"about": "All of these are r²SCAN+rVV10's, unless a key names another method. An atom's number is its place in the cell, and a bonded neighbour is any atom within about 1.3 times the sum of the covalent radii, which at a saddle can be a mere contact. Energies count from the surface before the step, with any arriving gas far away. An imaginary wavenumber is from DFT's curvature along a direction that the optimiser's model gave, so its size is a lower limit. Stiff vibrations are the harmonic ones above 1300 cm⁻¹, of the atoms around the reacting bonds alone. A slab's gap and edges are those of the whole thin slab at its k-points, surface states and underside included, so they aren't the material's own. Where a molecule has no bound empty level, its LUMO is a state of its box. The dipole is the whole cell's, and is positive where its positive end is on top.", "in_order": [{"state": "the surface before the step", "is": "a minimum", "bonded_neighbours_Å": {"O125": "Al138 1.69, Al111 1.80, Al104 1.89", "Al139": "O130 1.69, O126 1.69, O118 1.69"}, "bader_charges_e": {"O125": -1.71, "Al139": 2.55}, "gap_eV": {"r²SCAN+rVV10": 5.37, "HSE06-D3(BJ)": 6.18}, "band_edges_from_the_vacuum_eV": {"r²SCAN+rVV10": {"highest_filled": -6.65, "lowest_empty": -1.28}, "HSE06-D3(BJ)": {"highest_filled": -7.37, "lowest_empty": -1.19}}, "dipole_e_Å": 0.01}, {"state": "the arriving gas", "is": "a molecule of NH₃", "lengths_Å": {"H142–N141": 1.01}, "stiff_vibrations_per_cm": [1670, 1671, 3475, 3592, 3594], "bonded_neighbours_Å": {"N141": "H144 1.01, H142 1.01, H143 1.01", "H142": "N141 1.01"}, "bader_charges_e": {"N141": -1.05, "H142": 0.35}, "homo_lumo_gap_eV": {"r²SCAN+rVV10": 6.23, "HSE06-D3(BJ)": 6.76}}, {"state": "the path's start", "is": "a minimum", "energy_eV": -1.82, "lengths_Å": {"H142–O125": 3.47, "N141–Al139": 1.97, "H142–N141": 1.02}, "stiff_vibrations_per_cm": [1644, 1648, 3452, 3563, 3575], "bonded_neighbours_Å": {"O125": "Al138 1.69, Al111 1.80, Al104 1.89", "Al139": "O118 1.71, O126 1.72, O130 1.72, N141 1.97", "N141": "H143 1.01, H142 1.02, H144 1.02, Al139 1.97", "H142": "N141 1.02"}, "bader_charges_e": {"O125": -1.72, "Al139": 2.57, "N141": -1.23, "H142": 0.42, "sum over the atoms from the gas": 0.04}, "gap_eV": {"r²SCAN+rVV10": 5.06, "HSE06-D3(BJ)": 5.7}, "dipole_e_Å": 0.62}, {"state": "the saddle", "is": "a saddle", "energy_eV": -0.91, "lengths_Å": {"H142–O125": 1.07, "N141–Al139": 1.87, "H142–N141": 1.68}, "angles_deg": {"N141–H142–O125": 160, "H142–N141–Al139": 86}, "imaginary_wavenumber_per_cm": 151, "stiff_vibrations_per_cm": [1574, 2024, 3506, 3588], "bonded_neighbours_Å": {"O125": "H142 1.07, Al138 1.80, Al111 1.87, Al104 2.03", "Al139": "O130 1.75, O118 1.75, O126 1.77, N141 1.87", "N141": "H143 1.01, H144 1.01, Al139 1.87", "H142": "O125 1.07"}, "bader_charges_e": {"O125": -1.6, "Al139": 2.56, "N141": -1.45, "H142": 0.63, "sum over the atoms from the gas": -0.12}, "gap_eV": {"r²SCAN+rVV10": 4.87, "HSE06-D3(BJ)": 5.64}, "dipole_e_Å": -0.1, "other_bonds_since_the_reactants": "O82–Al138, O89–Al138 and O97–Al138 formed"}, {"state": "the path's end", "is": "a minimum", "energy_eV": -0.97, "lengths_Å": {"H142–O125": 0.97, "N141–Al139": 1.81, "H142–N141": 2.74}, "stiff_vibrations_per_cm": [1569, 3543, 3622, 3644], "bonded_neighbours_Å": {"O125": "H142 0.97, Al138 1.82, Al111 1.88, Al104 2.03", "Al139": "O126 1.76, O130 1.77, O118 1.77, N141 1.81", "N141": "H143 1.01, H144 1.01, Al139 1.81", "H142": "O125 0.97"}, "bader_charges_e": {"O125": -1.54, "Al139": 2.57, "N141": -1.52, "H142": 0.65, "sum over the atoms from the gas": -0.18}, "gap_eV": {"r²SCAN+rVV10": 3.68, "HSE06-D3(BJ)": 4.44}, "dipole_e_Å": -0.29, "other_bonds_since_the_reactants": "O82–Al138, O89–Al138 and O97–Al138 formed"}]}, "structures": {"about": "Positions in Å of the reacting groups and the atoms that hold them, with the vacuum along +z. The slab is periodic in its plane, so two bonded atoms may be printed a cell apart. The minima and saddles are r²SCAN+rVV10's.", "the path's start": "Al104 10.76 2.09 11.48; Al111 8.09 1.58 11.75; O118 10.53 3.57 12.61; O125 9.60 1.15 12.64; O126 8.72 5.78 12.60; O130 7.70 3.10 12.59; Al138 9.88 -0.52 12.70; Al139 8.98 4.15 13.05; N141 8.87 4.13 15.02; H142 9.11 3.21 15.39; H143 9.46 4.82 15.46; H144 7.90 4.32 15.28", "the saddle": "Al104 10.79 2.16 11.42; Al111 8.03 1.61 11.73; O118 10.52 3.58 12.50; O125 9.57 1.18 12.71; O126 8.73 5.70 12.65; O130 7.68 3.13 12.53; Al138 9.86 -0.52 12.20; Al139 9.00 4.05 13.21; N141 9.24 2.97 14.71; H142 9.53 1.72 13.63; H143 10.06 3.09 15.30; H144 8.46 2.76 15.33", "the path's end": "Al104 10.79 2.16 11.41; Al111 8.03 1.62 11.75; O118 10.49 3.55 12.54; O125 9.60 1.10 12.66; O126 8.73 5.73 12.60; O130 7.71 3.12 12.57; Al138 9.87 -0.60 12.07; Al139 8.99 4.12 13.28; N141 9.09 3.66 15.02; H142 9.74 1.43 13.56; H143 9.87 3.95 15.60; H144 8.27 3.61 15.61"}, "run_times": ["search for the step's paths with the learned potential PET-MAD and D3(BJ) (144 atoms): 1,136 s on 16 vCPUs (AMD EPYC).", "first guesses at the step's saddles with the learned potential PET-MAD and D3(BJ) (144 atoms): 498 s on 16 vCPUs (AMD EPYC).", "searches for saddles and their ends with a learned potential, and not DFT, 3 runs (144 atoms): 6 to 67 s each on one shared H100.", "turning groups about their bonds, with no energies: 2 s on 4 vCPUs (Intel Xeon).", "relaxations with a learned potential, and not DFT, 2 runs (144 atoms): 27 to 47 s each on one shared H100.", "checks of the proposed structures with the learned potential PET-MAD and D3(BJ), 2 runs (144 atoms): 25 to 227 s each on 8 vCPUs (AMD EPYC).", "r²SCAN+rVV10 relaxation in our DFT code, with the learned potential PET-MAD choosing the steps, 7 runs (140 to 144 atoms): 34 to 81 s each on 16 vCPUs (AMD EPYC, Intel Xeon).", "r²SCAN+rVV10 single point in our DFT code, with a search for lower electronic states, 10 runs (140 to 144 atoms): 53 to 143 s each on 16 vCPUs (AMD EPYC, Intel Xeon).", "r²SCAN+rVV10 relaxation of a molecule in our DFT code, with the learned potential PET-MAD choosing the steps (4 atoms): 14 s on 8 vCPUs (AMD EPYC).", "r²SCAN+rVV10 single point of a molecule in our DFT code, with a search for lower electronic states (4 atoms): 18 s on 8 vCPUs (AMD EPYC).", "r²SCAN+rVV10 search for saddles and their ends in our DFT code, with the learned potential PET-MAD choosing the steps (144 atoms): 566 s on 16 vCPUs (Intel Xeon).", "search for the lowest product with the learned potential PET-MAD and D3(BJ) (144 atoms): 637 s on 16 vCPUs (AMD EPYC).", "rev-vdW-DF2 single point in our DFT code, with a search for lower electronic states, 2 runs (140 to 144 atoms): 40 to 50 s each on 16 vCPUs (AMD EPYC).", "RPBE single point in our DFT code, with a search for lower electronic states, 2 runs (140 to 144 atoms): 25 to 35 s each on 16 vCPUs (AMD EPYC).", "HSE06-D3(BJ) single point in our DFT code, with a search for lower electronic states (144 atoms): 14 s on one H100.", "ωB97M-V single point in our DFT code, with a search for lower electronic states (144 atoms): 29 s on one H100.", "rev-vdW-DF2 single point of a molecule in our DFT code, with a search for lower electronic states (4 atoms): 10 s on 8 vCPUs (AMD EPYC).", "RPBE single point of a molecule in our DFT code, with a search for lower electronic states (4 atoms): 6 s on 8 vCPUs (AMD EPYC).", "HSE06-D3(BJ) single point of a molecule in our DFT code, with a search for lower electronic states (4 atoms): 11 s on 8 vCPUs (AMD EPYC).", "ωB97M-V single point of a molecule in our DFT code, with a search for lower electronic states (4 atoms): 31 s on 8 vCPUs (AMD EPYC).", "HSE06-D3(BJ) single point in our DFT code, with a search for lower electronic states (140 atoms): 11 s on one H200.", "ωB97M-V single point in our DFT code, with a search for lower electronic states (140 atoms): 18 s on one H200.", "rev-vdW-DF2 single points on 3 structures in our DFT code, with a search for lower electronic states (144 atoms): 157 s on 16 vCPUs (AMD EPYC).", "RPBE single points on 3 structures in our DFT code, with a search for lower electronic states (144 atoms): 94 s on 16 vCPUs (AMD EPYC).", "HSE06-D3(BJ) single points on 3 structures in our DFT code, with a search for lower electronic states (144 atoms): 65 s on one H100.", "ωB97M-V single points on 3 structures in our DFT code, with a search for lower electronic states (144 atoms): 73 s on one H100.", "r²SCAN+rVV10 force constants by finite differences in our DFT code, 4 runs (140 to 144 atoms): 491 to 980 s each on 16 vCPUs (AMD EPYC, Intel Xeon).", "r²SCAN+rVV10 force constants by finite differences in our DFT code (4 atoms): 44 s on 8 vCPUs (AMD EPYC)."]}